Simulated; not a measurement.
{"formula": "OsC4O4Cl2", "space_group": "C2/c", "property": "band gap under pressure", "method": {"name": "r²SCAN+rVV10, from cells of slightly less and more volume with the shape and atoms relaxed, at 0 K", "program": "dft", "known_error": "In our tests of r²SCAN on nine mostly stiff crystals without moments, the gap's dE/d ln V was on average 1.0 eV from the measured one and its dE/dP 7 meV per GPa, though a soft crystal's error per GPa can be many times that."}, "notes": ["Its molecules, chains or layers are only weakly bound to one another, so the modulus, and any slope per GPa, is rough.", "The slopes leave out spin–orbit coupling, which can change them.", "The remaining notes are on the crystal's structure and ground state.", "In a crystal of molecules, the gap in r²SCAN+rVV10 was typically 35 to 45% narrower than by G₀W₀ in our tests."], "caution": "Some of these results are doubtful; see the notes after them.", "structure": {"cell": {"a": 6.549, "b": 10.159, "c": 11.418, "beta": 96.11}, "sites": [["Os", "4e", 0, 0.0703, 0.25], ["C", "8f", 0.0919, 0.2024, 0.1499], ["C", "8f", 0.2257, 0.4339, 0.6587], ["O", "8f", 0.0646, 0.4335, 0.6124], ["O", "8f", 0.1426, 0.2844, 0.0918], ["Cl", "8f", 0.1297, 0.8972, 0.1302]], "relaxed_in": "r²SCAN+rVV10", "starting_structure": "a measured one from the Crystallography Open Database"}, "values": {"gap_slope_with_pressure_meV_per_GPa": -58.7, "gap_slope_with_log_volume_eV": 0.69, "least_direct_gap_slope_with_log_volume_eV": 0.76, "hydrostatic_bulk_modulus_GPa": 11.8}, "ground_state": {"method": "r²SCAN+rVV10", "program": "dft", "energy_above_hull_meV_per_atom": 98, "band_gap_eV": 3.26, "band_gap_with_spin_orbit_eV": 3.19, "magnetic_order": "none"}, "notes_on_the_results": {"notes": ["With 2% less and more volume (steps of 0.02 in ln V), and the shape and atoms relaxed, the pressure changes by +0.25 and −0.22 GPa, which is a bulk modulus of 11.8 GPa. Each 1% of volume changes a by 0.38%, b by 0.20% and c by 0.43%, and the angles too.", "The r²SCAN+rVV10 gap changes by −14 meV when squeezed and by +14 meV when stretched, so dE/d ln V is 0.69 eV and dE/dP is −58.7 meV per GPa.", "The least direct gap changes by −16 meV when squeezed and by +15 meV when stretched, so its dE/d ln V is 0.76 eV and its dE/dP is −64.3 meV per GPa.", "A slope of under 1 eV in the volume is within the method's error, so even its sign is unsure."]}, "run_times": {"this_property": ["r²SCAN+rVV10 relaxation in a fixed cell, 9 runs (22 atoms, 108 k-points): from 7 s (1 step) to 57 s (7 steps) on 16 vCPUs, summing to 3.9 min.", "r²SCAN+rVV10 single point with band energies, 3 runs (22 atoms, 32 k-points, bands at 30 k-points): 8 to 15 s each on 16 vCPUs (Intel Xeon), summing to 31 s.", "Together these used 70 vCPU-minutes."]}}